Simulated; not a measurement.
{"formula": "Ni12IrCu3", "space_group": "P4/mmm", "property": "Bader charges", "method": {"name": "r²SCAN, with Bader's analysis of the density", "program": "our DFT code", "known_error": "In our tests on over 100 crystals, our DFT code's and VASP's mean charges of an element differed by 0.01 e in the median, and by about 0.3 e at most, in perchlorates, where our DFT code's match a calculation with all the electrons."}, "notes": ["Sites are numbered by element in the order of the structure's list, and are given only where an element's atoms differ by 0.05 e or more.", "A Bader charge is not an oxidation state: in a salt it's usually smaller, and in an alloy it also counts how the atoms share the space.", "Our own script averages the atoms' charges, and gives any maximum of the density on a bond between two like atoms of a non-metal or metalloid to those atoms.", "Electrons between the atoms, as in an electride, count as an atom's unless the density has a maximum there.", "The values leave out spin–orbit coupling.", "The remaining notes are on the crystal's structure and ground state.", "The magnetic orders were compared without spin–orbit coupling, which is strong on Ir, and can change which is lowest.", "r²SCAN can give a metal moments that are too large, or that the real one lacks, and can choose the wrong order."], "values": {"mean_charges_e": {"Ni": 0.03, "Ir": -0.5, "Cu": 0.04}, "charges_of_unlike_sites_e": {"Ni1": 0.16, "Ni2": -0.02, "Ni3": 0.0, "Ni4": 0.08, "Ni5": -0.02}, "mean_basin_volumes_Å3": {"Ni": 10.6, "Ir": 15.7, "Cu": 10.6}}, "structure": {"cell": {"a": 3.533, "c": 14.015}, "sites": [["Ni", "1a", 0, 0, 0], ["Ni", "1b", 0, 0, 0.5], ["Ni", "2g", 0, 0, 0.2532], ["Ni", "4i", 0, 0.5, 0.1293], ["Ni", "4i", 0, 0.5, 0.3769], ["Ir", "1c", 0.5, 0.5, 0], ["Cu", "1d", 0.5, 0.5, 0.5], ["Cu", "2h", 0.5, 0.5, 0.2545]], "relaxed_in": "r²SCAN", "starting_structure": "a calculated one from the Alexandria database"}, "ground_state": {"method": "r²SCAN", "program": "our DFT code", "energy_above_hull_meV_per_atom": 42, "magnetic_order": "ferromagnetic"}, "run_times": {"this_property": ["Our DFT code, r²SCAN single point with Bader charges (16 atoms, 1,176 k-points, spin-polarised): 53 s on 16 vCPUs (AMD EPYC)."]}}